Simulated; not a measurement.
{"formula": "MgCo2(PO4)2", "space_group": "C2/c", "property": "electric field gradients and quadrupole couplings", "method": {"name": "r²SCAN+U (U = 2.3 eV on Co)", "program": "dft", "known_error": "In our tests on 74 crystals, none a known magnet or with a U, 83 quadrupole couplings lay typically 10% from the measured ones, but small ones can be far off, and in four salts with nearly degenerate d orbitals Fe's Mössbauer splittings were mostly 1.6 to 3 times too large."}, "notes": ["The gradients are for atoms at rest. Vzz is the tensor's principal value of largest size. A coupling is the size of eQVzz/h, for the isotope's tabulated quadrupole moment Q (Stone, IAEA, INDC(NDS)-0833, 2021). A site's number counts its element's sites in the structure's order.", "The gradients are those of the magnetic state, whose order, uneven filling of the orbitals or slight distortion can give a site a gradient or an asymmetry that the structure's symmetry forbids. Where it makes a site's atoms differ, the largest is given. An NQR line leaves out the hyperfine field of that order, which would split it.", "The remaining notes are on the crystal's structure and ground state.", "In our tests on oxides, the gap in r²SCAN with a U missed measured ones by 0.5 eV on average, and was about as often too wide as too narrow.", "r²SCAN+U can choose the wrong magnetic order, or give one to a crystal that really has none."], "caution": "Some of these results are doubtful; see the notes after them.", "values": {"sites": {"Mg": {"Vzz_1e21_V_per_m2": 0.95, "asymmetry": 0.35, "isotope": "25Mg", "quadrupole_coupling_size_MHz": 4.58, "highest_NQR_line_MHz": 1.34}, "Co1": {"Vzz_1e21_V_per_m2": -7.34, "asymmetry": 0.78, "Vzz_axis": "at 48° to its shortest bond (to O)", "isotope": "59Co", "quadrupole_coupling_size_MHz": 74.6, "highest_NQR_line_MHz": 14.9}, "Co2": {"Vzz_1e21_V_per_m2": 6.53, "asymmetry": 0.26, "Vzz_axis": "at 77° to its shortest bond (to O)", "isotope": "59Co", "quadrupole_coupling_size_MHz": 66.3, "highest_NQR_line_MHz": 14.1}, "Co3": {"Vzz_1e21_V_per_m2": 9.95, "asymmetry": 0.43, "Vzz_axis": "at 76° to its shortest bond (to O)", "isotope": "59Co", "quadrupole_coupling_size_MHz": 101, "highest_NQR_line_MHz": 21.2}, "P1": {"Vzz_1e21_V_per_m2": -3.13, "asymmetry": 0.26}, "P2": {"Vzz_1e21_V_per_m2": -2.24, "asymmetry": 0.46}, "O1": {"Vzz_1e21_V_per_m2": 9.15, "asymmetry": 0.84, "isotope": "17O", "quadrupole_coupling_size_MHz": 5.67, "highest_NQR_line_MHz": 1.54}, "O2": {"Vzz_1e21_V_per_m2": 8.98, "asymmetry": 0.09, "isotope": "17O", "quadrupole_coupling_size_MHz": 5.56, "highest_NQR_line_MHz": 1.66}, "O3": {"Vzz_1e21_V_per_m2": 8.16, "asymmetry": 0.77, "isotope": "17O", "quadrupole_coupling_size_MHz": 5.05, "highest_NQR_line_MHz": 1.39}, "O4": {"Vzz_1e21_V_per_m2": 8.38, "asymmetry": 0.39, "isotope": "17O", "quadrupole_coupling_size_MHz": 5.19, "highest_NQR_line_MHz": 1.51}, "O5": {"Vzz_1e21_V_per_m2": 8.25, "asymmetry": 0.41, "isotope": "17O", "quadrupole_coupling_size_MHz": 5.11, "highest_NQR_line_MHz": 1.49}, "O6": {"Vzz_1e21_V_per_m2": 8.89, "asymmetry": 0.77, "isotope": "17O", "quadrupole_coupling_size_MHz": 5.5, "highest_NQR_line_MHz": 1.51}, "O7": {"Vzz_1e21_V_per_m2": 9.51, "asymmetry": 0.17, "isotope": "17O", "quadrupole_coupling_size_MHz": 5.89, "highest_NQR_line_MHz": 1.76}, "O8": {"Vzz_1e21_V_per_m2": 8.75, "asymmetry": 0.47, "isotope": "17O", "quadrupole_coupling_size_MHz": 5.42, "highest_NQR_line_MHz": 1.56}}}, "structure": {"cell": {"a": 16.359, "b": 5.122, "c": 16.056, "beta": 119.5}, "sites": [["Mg", "8f", 0.2191, 0.0384, 0.1211], ["Co", "4a", 0, 0, 0], ["Co", "4e", 0, 0.727, 0.25], ["Co", "8f", 0.1219, 0.4489, 0.9684], ["P", "8f", 0.1037, 0.4777, 0.6454], ["P", "8f", 0.1606, 0.0505, 0.3873], ["O", "8f", 0.0097, 0.4681, 0.6476], ["O", "8f", 0.0922, 0.2878, 0.0778], ["O", "8f", 0.0952, 0.0094, 0.783], ["O", "8f", 0.1098, 0.2327, 0.5908], ["O", "8f", 0.1196, 0.0379, 0.9525], ["O", "8f", 0.1835, 0.3457, 0.4048], ["O", "8f", 0.1895, 0.4964, 0.2409], ["O", "8f", 0.2485, 0.3935, 0.082]], "relaxed_in": "r²SCAN+U (U = 2.3 eV on Co)", "starting_structure": "a calculated one from the Materials Project"}, "ground_state": {"method": "r²SCAN+U", "program": "dft", "energy_above_hull_meV_per_atom": 50, "magnetic_order": "ferrimagnetic", "kind_of_order_is_decided_in_this_method": false}, "notes_on_the_results": {"notes": ["By Löwdin's projections, Co1's d orbitals hold 7.20 electrons, and dxy + dx²−y² − (dxz + dyz)/2 − dz² is −0.26, with z along the axis of Vzz; Co2's d orbitals hold 7.23 electrons, and dxy + dx²−y² − (dxz + dyz)/2 − dz² is +0.09, with z along the axis of Vzz; Co3's d orbitals hold 7.22 electrons, and dxy + dx²−y² − (dxz + dyz)/2 − dz² is +0.19, with z along the axis of Vzz. These counts move charge from anions to cations, so they compare only between sites with like neighbours, and to about 0.03 electron. A positive imbalance makes Vzz more positive, but uneven p orbitals, which aren't counted, often outweigh it.", "Where the asymmetry is near 1, Vzz's sign and axis say little.", "The remaining notes are on the crystal's structure and ground state.", "The crystal lies 50 meV per atom above another structure of this formula, one from the Materials Project in space group P2_1/c.", "The magnetic order is undecided, since the lowest states are too close to rank with confidence.", "The gap depends on the order: in r²SCAN+U and on the same k-points, another state, with opposed spins and no net moment, has a gap that is 0.11 eV wider.", "The electrons with a U may settle in several states, and this is the lowest that a search found in this cell."]}, "run_times": {"this_property": ["r²SCAN+U single point with electric field gradients (52 atoms, 100 k-points, spin-polarised): 5.6 min on 16 vCPUs (Intel Xeon).", "r²SCAN+U single point (52 atoms, 100 k-points, spin-polarised): 3.3 min on 16 vCPUs (Intel Xeon).", "Together these used 2.4 vCPU-hours."]}}